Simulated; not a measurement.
{"series": "Zr(CH3O)(MeCp)2(CH3)* + H* → Zr(MeCp)2(CH3)* + CH3OH* (MeCp is methylcyclopentadienyl, C6H7), on the clean faces of conductors", "what_changes": "the face", "about": "These values are gathered from the members' own records, and the series may have further members that aren't given here. A pair of members is compared in the methods that have both. The methods disagree on it if two put it in opposite orders, each by more than any stated margin, and it's otherwise too close to tell if one is within that margin. Signs are counted likewise. A percentage is null where the mean size is within the margin. Agreement between methods doesn't show that they're right.", "quantities": [{"quantity": "the reaction's energy, in eV", "methods_and_checks": ["Plane-wave PAW DFT. rev-vdW-DF2 made the structures and vibrations, from starts that learned potentials proposed, and r²SCAN+rVV10, optB88-vdW and RPBE are single points on those structures. optB88-vdW is close kin to rev-vdW-DF2, so their agreement shows little, and RPBE has no dispersion, so it binds large fragments too weakly. A star marks what is adsorbed. Each fragment is alone in its cell on a clean face, where a film that grows is crowded and rough. Energies are electronic, with no zero-point energy unless they say so. Against 9 binding energies of H, O and small molecules on Ru, Rh and Ir, derived from measurements, the mean absolute error was 0.33 eV (29% of the mean size) in rev-vdW-DF2, 0.49 (43%) in r²SCAN+rVV10, 0.33 (29%) in optB88-vdW and 0.29 (25%) in RPBE. In rev-vdW-DF2, all of them were too strong. RPBE's error is mostly that of NH₃ and two alkanes, which it binds too weakly or not at all. In rev-vdW-DF2, 7 differences between them of over 0.2 eV (0.61 on average) were 25% off, and 100% had the right sign. So rev-vdW-DF2 missed our pass mark (0.2 eV and 25%, with differences under 50% off and 85% right in sign). Trends between faces are barely tested. No measured case had a halogen, a precursor or a large ligand, or was on Mo or a compound. In all 26 whole reactions that were checked against tabulated enthalpies (of metal halides, carbonyls and RuO₄), all four methods put the way from the gaseous precursor to the film too far uphill, by a mean 1.6 to 1.9 eV a molecule (47% to 57% of the mean size). Their spread doesn't show this error, and how it's shared among the steps is unknown."], "members": [{"member": "D0₂₃-ZrAl₃(110)", "note": "Zr(CH3O)(MeCp)2(CH3)* is taken as it lands from the gas, with no full bond from its Zr to the slab. A form with one may be much lower, and may be the one in which it lands on another face.", "rev-vdW-DF2": 0.7, "r²SCAN+rVV10": 0.79, "optB88-vdW": 0.87, "RPBE": 0.61}, {"member": "ZrSi₂(021)", "note": "Zr(CH3O)(MeCp)2(CH3)* is taken as it lands from the gas, with no full bond from its Zr to the slab. A form with one may be much lower, and may be the one in which it lands on another face.", "rev-vdW-DF2": 0.9, "r²SCAN+rVV10": 1.02, "optB88-vdW": 1.03, "RPBE": 1.43}]}, {"quantity": "the barrier, as the rise from the reactants to the highest of them, the top and the products, in eV"}]}